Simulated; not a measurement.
{"formula": "MnPO4", "space_group": "P-1", "property": "magnetic ordering temperature, exchange couplings and magnons", "method": {"name": "r²SCAN+U (U = 1.7 eV on Mn) fit to collinear orders' energies, with a classical Monte Carlo", "program": "The DFT code and UppASD 6.0.2", "known_error": "On oxides and fluorides with a U it was mostly too low, and came within a quarter of the measured ordering temperature for 7 of 9 in our first test but only 1 of 11 in a second, where it gave 0.1 to 2 times the measured one, and it was far too high for a ferromagnetic iodide."}, "notes": ["The couplings are from the energies of collinear orders, with the relaxed crystal held. 24 runs were made, in cells of up to 24 atoms. The k-meshes have 32 to 75 points.", "The magnons are from linear spin-wave theory without anisotropy.", "The Curie–Weiss temperature is much rougher than an ordering temperature, and can have the wrong sign where couplings compete.", "A coupling's neighbours are the number of such pairs that an atom of its first site has, on average.", "With the same couplings, quantum spins S would have mean-field and Curie–Weiss temperatures (S + 1)/S times as large as these classical ones.", "With a U the couplings and magnons may still be too strong. Classical spins order too low, which can hide that in the temperature.", "The remaining notes are on the crystal's structure and ground state.", "In our tests on oxides, the gap in r²SCAN with a U missed measured ones by 0.5 eV on average, and was about as often too wide as too narrow.", "r²SCAN+U can choose the wrong magnetic order, or give one to a crystal that really has none."], "values": {"neel_temperature_K": 30, "mean_field_temperature_K": 50, "curie_weiss_temperature_K": -7.6, "model_keeps_the_order": true, "magnon_bandwidth_meV": 8.1, "fastest_magnon_speed_km_per_s": 3.1, "slowest_magnon_speed_km_per_s": 0.59, "mean_spins_with_what_they_induce_μB": {"Mn": 4.0}, "chief_couplings": [{"pair": "Mn–Mn", "distance_Å": 3.11, "neighbours": 1, "spins": "opposed", "J_meV": -5.24}, {"pair": "Mn–Mn", "distance_Å": 4.51, "neighbours": 1, "spins": "opposed", "J_meV": -0.06}, {"pair": "Mn–Mn", "distance_Å": 4.55, "neighbours": 1, "spins": "opposed", "J_meV": -1.07}, {"pair": "Mn–Mn", "distance_Å": 4.7, "neighbours": 1, "spins": "opposed", "J_meV": 0.31}, {"pair": "Mn–Mn", "distance_Å": 4.86, "neighbours": 1, "spins": "opposed", "J_meV": 1.55}, {"pair": "Mn–Mn", "distance_Å": 5.02, "neighbours": 1, "spins": "opposed", "J_meV": -2.95}, {"pair": "Mn–Mn", "distance_Å": 5.02, "neighbours": 2, "spins": "parallel", "J_meV": -0.29}, {"pair": "Mn–Mn", "distance_Å": 5.11, "neighbours": 2, "spins": "parallel", "J_meV": 0.11}, {"pair": "Mn–Mn", "distance_Å": 6.03, "neighbours": 2, "spins": "parallel", "J_meV": 1.69}, {"pair": "Mn–Mn", "distance_Å": 6.15, "neighbours": 2, "spins": "parallel", "J_meV": 1.24}]}, "measured": ["Measured on MnPO4 (phase not stated): Curie-Weiss temperature -53 K."], "structure": {"cell": {"a": 5.018, "b": 5.111, "c": 6.147, "alpha": 79.04, "beta": 88.83, "gamma": 73.01}, "sites": [["Mn", "2i", 0.133, 0.2671, 0.2028], ["P", "2i", 0.2895, 0.1432, 0.715], ["O", "2i", 0.1225, 0.3483, 0.8686], ["O", "2i", 0.1963, 0.8851, 0.7489], ["O", "2i", 0.2468, 0.3115, 0.4784], ["O", "2i", 0.4005, 0.9249, 0.2124]], "relaxed_in": "r²SCAN+U (U = 1.7 eV on Mn)", "starting_structure": "a calculated one from the Alexandria database"}, "ground_state": {"method": "r²SCAN+U", "program": "dft", "energy_above_hull_meV_per_atom": 40, "magnetic_order": "antiferromagnetic"}, "notes_on_the_results": {"notes": ["They are fitted to E = −Σ J e·e over pairs of unit vectors, so a positive J favours parallel spins. There are 13 couplings, out to 7.2 Å, which take in those of longer bonds. Of the couplings, 3 are too small to tell from none, and taken as none. The fit has no separate term for 2 bonds within that reach, the shortest at 6.46 Å, so their couplings are either missing or taken in by others. The fit misses the energies by 0.04 meV per spin, where those energies span 15 meV per spin.", "All of one atom's couplings add up to: Mn +13.0 meV. In such a sum each counts as positive where it favours this order. In the model, parallel spins lie 7.5 meV per spin above this order, with the structure held.", "In the model this order is stable against every small turn, so no spiral, canting or other order lies lower.", "The remaining notes are on the crystal's structure and ground state.", "The crystal lies 40 meV per atom above another structure of this formula, one built by analogy with a form of MnAsO₄, in space group P2_1/c."]}, "run_times": {"this_property": ["r²SCAN+U single point, 2 runs (12 atoms, 75 k-points, spin-polarised): 22 to 37 s each on 4 vCPUs (Intel Xeon).", "r²SCAN+U single point, 22 runs (24 atoms, spin-polarised): from 5 s (36 k-points) to 23 s (32 k-points) on 16 vCPUs, summing to 3.9 min.", "UppASD, classical Heisenberg Monte Carlo temperature scan with the model's ground state and spin waves (2 spins and 14 couplings per cell, supercells of some thousands of spins): 15 s on 16 vCPUs (Intel Xeon).", "Together these used 71 vCPU-minutes."]}}